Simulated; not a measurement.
{"formula": "Y5Cu2Sn", "space_group": "I4/mcm", "property": "altermagnetism and spin splitting", "method": {"name": "r²SCAN", "program": "dft", "known_error": "Its classing of a given order agreed with a second analysis for all 137 antiferromagnets in our tests, so it is as sure as the calculated order and structure."}, "notes": ["The values leave out spin–orbit coupling."], "caution": "The crystal's structure or ground state is in some doubt; see the notes after the results.", "values": {"is_altermagnet": false, "largest_spin_moment_within_a_sphere_μB": 0.16}, "structure": {"cell": {"a": 7.874, "c": 13.143}, "sites": [["Y", "4c", 0, 0, 0], ["Y", "16l", 0.1579, 0.6579, 0.1413], ["Cu", "8h", 0.3728, 0.8728, 0], ["Sn", "4a", 0, 0, 0.25]], "relaxed_in": "r²SCAN", "starting_structure": "a calculated one from the Alexandria database"}, "ground_state": {"method": "r²SCAN", "program": "dft", "energy_above_hull_meV_per_atom": 23, "magnetic_order": "antiferromagnetic"}, "notes_on_the_results": {"notes": ["In the calculated order, spins are parallel out to 5.57 Å, and opposed in all of the Y1–Y1 pairs at 6.57 Å and in none at 7.87 Å. An element's sites are numbered as they come in the structure. The real crystal's pattern can be another.", "It isn't an altermagnet, since a translation takes one spin's atoms to the other's, which makes the two spins' bands the same at every k-point. None of the orders that were searched is one.", "The remaining notes are on the crystal's structure and ground state.", "DFT often gives a metal weak moments that the real one lacks, so this one's may not be real."]}}